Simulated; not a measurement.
{"formula": "HS2IO8", "space_group": "P2_1/c", "property": "band gap under pressure", "method": {"name": "r²SCAN+rVV10, from cells of slightly less and more volume with the shape and atoms relaxed, at 0 K", "program": "dft", "known_error": "In our tests of r²SCAN on nine mostly stiff crystals without moments, the gap's dE/d ln V was on average 1.0 eV from the measured one and its dE/dP 7 meV per GPa, though a soft crystal's error per GPa can be many times that."}, "notes": ["Its molecules, chains or layers are only weakly bound to one another, so the modulus, and any slope per GPa, is rough.", "The slopes leave out spin–orbit coupling, which can change them.", "The remaining notes are on the crystal's structure and ground state.", "The gap in r²SCAN+rVV10 is typically 20 to 30% too narrow, by our tests."], "caution": "Some of these results are doubtful; see the notes after them.", "values": {"gap_slope_with_pressure_meV_per_GPa": -14.0, "gap_slope_with_log_volume_eV": 0.26, "least_direct_gap_slope_with_log_volume_eV": 0.51, "hydrostatic_bulk_modulus_GPa": 18.8}, "structure": {"cell": {"a": 11.645, "b": 6.234, "c": 9.347, "beta": 106.28}, "sites": [["H", "4e", 0.0908, 0.1802, 0.3169], ["S", "4e", 0.1124, 0.5114, 0.3731], ["S", "4e", 0.3888, 0.0993, 0.3186], ["I", "4e", 0.3344, 0.5848, 0.2559], ["O", "4e", 0.0152, 0.0428, 0.1805], ["O", "4e", 0.1404, 0.229, 0.9007], ["O", "4e", 0.1572, 0.5682, 0.2324], ["O", "4e", 0.1804, 0.6244, 0.5003], ["O", "4e", 0.2982, 0.5624, 0.8266], ["O", "4e", 0.3164, 0.229, 0.703], ["O", "4e", 0.4465, 0.2057, 0.4552], ["O", "4e", 0.469, -0.0044, 0.2398]], "relaxed_in": "r²SCAN+rVV10", "starting_structure": "a calculated one from the Materials Project"}, "ground_state": {"method": "r²SCAN+rVV10", "program": "dft", "energy_above_hull_meV_per_atom": 0, "band_gap_eV": 3.31, "band_gap_with_spin_orbit_eV": 3.25, "magnetic_order": "none"}, "notes_on_the_results": {"notes": ["With 2% less and more volume (steps of 0.02 in ln V), and the shape and atoms relaxed, the pressure changes by +0.41 and −0.34 GPa, which is a bulk modulus of 18.8 GPa. Each 1% of volume changes a by 0.27%, b by 0.12% and c by 0.59%, and the angles too.", "The r²SCAN+rVV10 gap changes by −5 meV when squeezed and by +5 meV when stretched, so dE/d ln V is 0.26 eV and dE/dP is −14.0 meV per GPa.", "The least direct gap changes by −10 meV when squeezed and by +11 meV when stretched, so its dE/d ln V is 0.51 eV and its dE/dP is −27.2 meV per GPa.", "A slope of under 1 eV in the volume is within the method's error, so even its sign is unsure."]}, "run_times": {"this_property": ["r²SCAN+rVV10 relaxation in a fixed cell, 9 runs (48 atoms, 60 k-points): from 23 s (1 step) to 4.1 min (12 steps) on 16 vCPUs, summing to 14 min.", "r²SCAN+rVV10 single point with band energies, 3 runs (48 atoms, 18 k-points): from 25 s to 45 s (both of those: bands at 38 k-points) on 16 vCPUs (Intel Xeon), summing to 1.8 min.", "Together these used 4.3 vCPU-hours."]}}